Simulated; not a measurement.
{"formula": "Ti2Ir3Zn", "space_group": "P4/mmm", "property": "Mössbauer parameters", "of": {"nucleus": "193Ir"}, "method": {"name": "r²SCAN", "program": "dft", "known_error": "These runs use's own PAW data, which differ from the ground state's."}, "notes": ["Spin–orbit coupling is left out, which can move the gradients at and beside Ir. In our tests it moved some heavy elements' by next to nothing, and Bi's in Bi₂Se₃ by over half."], "caution": "Some of these results are doubtful; see the notes after them.", "values": {"sites": {"Ir1": {"isomer_shift_mm_per_s": 1.16, "quadrupole_splitting_mm_per_s": 1.55, "Vzz_1e21_V_per_m2": 10.0, "asymmetry": 0, "Vzz_axis": "along c"}, "Ir2": {"isomer_shift_mm_per_s": 0.47, "quadrupole_splitting_mm_per_s": 0.63, "Vzz_1e21_V_per_m2": 4.1, "asymmetry": 0, "Vzz_axis": "along c"}}, "mean_isomer_shift_mm_per_s": 0.7}, "structure": {"cell": {"a": 2.974, "c": 9.824}, "sites": [["Ti", "2g", 0, 0, 0.1758], ["Ir", "1c", 0.5, 0.5, 0], ["Ir", "2h", 0.5, 0.5, 0.3336], ["Zn", "1b", 0, 0, 0.5]], "relaxed_in": "r²SCAN", "starting_structure": "a calculated one from the Alexandria database"}, "ground_state": {"method": "r²SCAN", "program": "dft", "energy_above_hull_meV_per_atom": 68, "magnetic_order": "none"}, "notes_on_the_results": {"notes": ["The parameters are for atoms at rest. Velocities are for the γ ray of 73 keV. The splitting has the sign of eQVzz, for the ground level's tabulated quadrupole moment Q of +751 mb (Stone, IAEA, INDC(NDS)-0833, 2021). A site's number counts its element's sites in the structure's order.", "At Ir2, a coarser mesh of k-points changes the quadrupole splitting by 0.06 mm/s.", "By Löwdin's projections in the DFT code, Ir1's d orbitals hold 8.01 electrons, and dxy + dx²−y² − (dxz + dyz)/2 − dz² is −0.11, with z along the axis of Vzz; Ir2's d orbitals hold 8.18 electrons, and dxy + dx²−y² − (dxz + dyz)/2 − dz² is −0.10, with z along the axis of Vzz. These counts move charge from anions to cations, so they compare only between sites with like neighbours, and to about 0.03 electron. A positive imbalance makes Vzz more positive, but uneven p orbitals, which aren't counted, often outweigh it.", "The isomer shift is against Ir metal, from the density at the nucleus by a straight line that is fitted to the measured shifts of 7 sites. So few sites make the known error itself unsure, and five of them are complex ions, which we calculated in salts of our own choice.", "The remaining notes are on the crystal's structure and ground state.", "Started from a learned potential's guess instead, DFT relaxes the crystal into another form, with space group P4/mmm and 14.48 Å³ per atom, which is 10 meV per atom lower, and which the energy above the hull doesn't count."]}, "run_times": {"this_property": ["r²SCAN single point with electric field gradients (6 atoms, 4,704 k-points): 38 s on 4 vCPUs (Intel Xeon).", "r²SCAN single point with electric field gradients on a coarser k-mesh as a check (6 atoms, 2,250 k-points): 33 s on 4 vCPUs (Intel Xeon).", "r²SCAN single point (6 atoms, 1,014 k-points): 18 s on 4 vCPUs (AMD EPYC).", "Together these used 5.9 vCPU-minutes."]}}